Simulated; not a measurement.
{"formula": "Y5Sb4S", "space_group": "Immm", "property": "optical response and colour of a metal", "method": {"name": "r²SCAN+rVV10", "program": "dft", "known_error": "In our tests on 21 metals, its reflectance near 633 nm missed the measured one by 4 percentage points in the median, but by 19 to 28 in copper, TiN and AuAl₂, and in an earlier test by 38 in VN."}, "notes": ["The spectrum is that of independent particles, without local fields or spin–orbit coupling. The free electrons' damping isn't calculated, but taken as 0.1 eV. The transitions between bands are smeared by 0.1 eV, and their lifetimes, which would smooth peaks and dips, are left out.", "A reflectance is a flat surface's at normal incidence, and the colour is that of its mirror reflection in daylight. They and ε are means over polarisations. The film is free-standing and has that mean ε, and the sunlight is AM1.5G. The sphere is far smaller than the wavelength, and a value for a range is a mean over photon energy.", "The lowest plasmon is taken as the first energy at which ε₁ rises through zero with an ε₂ under 2, or under 5 if that zero is sharp. The strongest peak of energy loss can lie far higher."], "structure": {"cell": {"a": 4.275, "b": 6.085, "c": 21.424}, "sites": [["Y", "2a", 0, 0, 0], ["Y", "4i", 0, 0, 0.2018], ["Y", "4i", 0, 0, 0.4072], ["Sb", "4j", 0.5, 0, 0.0993], ["Sb", "4j", 0.5, 0, 0.3047], ["S", "2d", 0.5, 0, 0.5]], "relaxed_in": "r²SCAN+rVV10", "starting_structure": "a calculated one from the Alexandria database"}, "values": {"unscreened_plasma_energy_of_free_electrons_eV": 3.08, "least_unscreened_plasma_energy_over_polarisations_eV": 2.64, "polarisation_of_plasmon_and_onset": "along a", "lowest_plasmon_eV": 0.87, "interband_onset_eV": null, "width_of_clear_window_above_plasmon_eV": 0.0, "reflectance_percent": {"450 nm": 37, "550 nm": 37, "633 nm": 37, "650 nm": 37}, "permittivity_at_633_nm": {"ε1": 9.8, "ε2": 10}, "interband_ε2": {"0.5 eV": 5.6, "0.75 eV": 2.5, "1 eV": 3.1, "1.25 eV": 5.9, "1.5 eV": 7.1, "2 eV": 10, "3 eV": 10, "5 eV": 9.4}, "colour_CIELAB": {"L*": 67, "a*": 0, "b*": 0, "C*": 0}, "sunlight_absorbed_by_an_opaque_piece_percent": 62, "daylight_through_a_10_nm_film_percent": 37, "width_of_hyperbolic_range_eV": 0.0, "absorption_of_a_small_sphere_in_water_um2_per_um3": {"400 to 700 nm": 12, "700 to 1350 nm": 5.3}, "mean_interband_ε2_from_800_to_2500_nm": 4.5}, "ground_state": {"method": "r²SCAN+rVV10", "program": "dft", "energy_above_hull_meV_per_atom": 27, "magnetic_order": "none"}, "notes_on_the_results": {"notes": ["The free electrons' plasma energy is 3.08 eV (3.3 along a, 3.2 along b and 2.6 along c). The plasmon is given for light polarised along a, where the crystal conducts best. With the transitions between bands, the lowest plasmon lies at 0.87 eV, where that polarisation's ε₁ rises through zero and ε₂, with the free electrons' part, is 3.7. With such a loss a zero counts only if its width is under a fifth of its energy, and this one's width is 0.17 eV, which depends on the assumed damping. By axis, the lowest plasmons are: 0.87 eV along a, 0.85 eV along b and none under 8 eV (a zero at 0.89 eV is too damped) along c.", "Up to 8 eV, the mean ε₂ of the transitions between bands has a local peak of 11 at 2.6 eV. For light polarised along a, the ε₂ of the transitions between bands is already over 1 at 0.3 eV, the lowest energy that is looked at, so no onset is given. It is over 1 at the plasmon, so no clear window, in which it would stay under 1, opens there.", "At 633 nm, depending on the polarisation, it reflects 36% along a, 39% along b and 37% along c, a contrast of 4 points by the unrounded values.", "Between 0.5 and 5 eV, a small sphere of it in water absorbs with its most prominent peak at 0.79 eV, where its cross-section for each volume is 20 μm² per μm³ and ε is −3.7 + 3.6i for the polarisation that absorbs most. By 5 eV that cross-section has risen further, to 47. The sphere's plasmon needs ε₁ near −3.5 and a small ε₂.", "From 5.03 eV to 5.41 eV, ε₁ is negative for one polarisation and positive for another. But to count as hyperbolic it has to be larger in size than ε₂ in both, and no such range is 0.05 eV wide. Within that stretch it comes nearest at 5.24 eV, where ε is 0.90 + 9.2i along a, −0.80 + 8.3i along b and −0.27 + 8.8i along c."]}, "run_times": {"this_property": ["r²SCAN+rVV10 single point with independent-particle optics (10 atoms, 240 k-points, 120-point k-mesh for the optics, 163 bands, k·p interpolation between the k-points): 91 s on 4 vCPUs (AMD EPYC)."]}}